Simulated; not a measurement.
{"material": "amorphous SiO₂/largely crystalline HfO₂ with an oxide layer of 75% Ga and 25% Mo", "family": "dipole layers between amorphous silica and largely crystalline hafnia", "design": {"dopant": "Mo", "codopant": "Ga", "share": 75}, "added_cations_1e14_per_cm2": {"Ga": 5.44, "Mo": 1.81}, "method": "Learned potentials made this structure. NEP89 quenched the two films, and PET-MAD relaxed them, and then, with every mass set to 25 u, melted the middle of the stack at 5000 K, held it at 3200 K for 4.5 ps, cooled it to 1400 K in 9 ps and then to 100 K, and relaxed it. r²SCAN at 500 eV (PAW, Γ point, dipole correction) then relaxed it for up to 12 steps, towards 0.12 eV/Å. Atoms tagged 0 stayed where the potentials put them, and those tagged 2 moved as one body. The undoped stacks' and crystalline oxides' values were calculated beforehand in the DFT code, with the same PAW files. A threshold shift is the vacuum step of a blank, which is the same stack with a layer of HfO₂, less this stack's.", "check_against_measurements": "This method missed its check: for six elements, differences between mean shifts were 0.32 V off, where 0.25 was allowed and predicting no change gives 0.44. That supports a large change's direction, and not its size. The other quantities are unchecked. No measured shift was compared for Ga. No measured shift was compared for Mo.", "limits": "There is no silicon channel, gate metal or fixed charge, and the layer was put at the interface by hand. The potentials have no explicit long-range electrostatics. PET-MAD's energies favour large dipoles more than r²SCAN's do, so it probably exaggerates differences between layers. The slab's free faces can set its gap. The melt's height is fixed by an assumed volume for each oxide, which the added thickness mostly repeats.", "note": "This is one small glass. Its step scatters from glass to glass by 0.6 to 1.2 V, depending on the layer, so only the mean of many is a prediction. A state's shares are as the DFT code divides it among the atoms, and another division would give other shares.", "zero_of_the_shifts": "The blank only adds HfO₂ to HfO₂, which should shift nothing, yet its vacuum step lies 0.26 ± 0.05 V from that of the stack with no layer, for an unknown cause. So the zero of these shifts is unsure by about that much, and those from the blank were mostly more negative than the measured ones.", "threshold_shift_of_all_cells_V": {"mean": 0.204, "standard_error": 0.068, "cells": 126, "mean_from_the_stack_with_no_layer": 0.467}, "r2SCAN": {"vacuum_step_hafnia_less_silica_eV": -1.591, "slab_gap_eV": 3.273, "highest_filled_state_shares": {"O": 0.93, "Si": 0.01, "Hf": 0.04, "Mo": 0.0, "Ga": 0.01}, "lowest_empty_state_shares": {"O": 0.4, "Si": 0.0, "Hf": 0.04, "Mo": 0.54, "Ga": 0.02}, "threshold_shift_V": -0.099, "largest_force_left_eV_per_angstrom": 0.088, "dopants": {"Ga": {"effective_coordination_number": 4.04, "oxygen_bond_angstrom": 1.873, "share_of_its_oxygens_on_Si": 0.19, "share_of_its_oxygens_on_Hf": 0.71}, "Mo": {"effective_coordination_number": 3.86, "oxygen_bond_angstrom": 1.773, "share_of_its_oxygens_on_Si": 0.0, "share_of_its_oxygens_on_Hf": 0.62}}, "Si_O_Si_bridges": 45, "oxygens_on_one_Si": 6, "O_O_bonds": 0}, "structure_from_the_learned_potentials": {"cell_angstrom": [10.5, 10.5, 29.0], "elements": "O O O O O O O O O Si O O Si Si O Si Si Si O O O O O O O Si O O O O O Si O O O O O O O O O O Si Si Si O Si O O O Si O O O Si Si O O Si Si Si O Si O Si Si O O Si O Si Si O Hf O O O O O O O Hf Hf O O O Hf Hf O Hf O O O Hf Hf O Hf O O O Hf O O O O O O Hf O O O O Hf O O Hf O Hf Hf O O O O Hf O Hf O O O O O Hf O Hf Hf O Hf Hf O Hf O Hf O O Mo O Ga Ga O O O O O O Ga Ga Ga O O O Mo Ga O O O O O", "tags": "10010001001010111010110111011000110111100011001000000010111011111011000022212112122111212112221111111212121121222111112212211211122222122122212211111111111111111111111", "positions_angstrom": [[0.982, 1.032, 10.137], [7.977, 2.748, 6.761], [0.426, 9.484, 7.344], [7.087, 0.651, 18.286], [2.584, 2.646, 5.634], [4.185, 0.449, 6.095], [9.515, 9.741, 5.157], [1.738, 5.274, 9.812], [2.039, 4.202, 7.66], [7.746, 1.691, 7.957], [0.055, 9.991, 12.12], [6.371, 1.012, 7.5], [2.301, 0.521, 9.247], [0.568, 9.525, 5.717], [3.447, 4.74, 15.299], [5.216, 4.82, 9.517], [1.663, 5.956, 11.256], [9.56, 9.828, 8.131], [6.444, 10.368, 10.166], [1.297, 8.131, 5.22], [8.636, 6.09, 10.063], [3.922, 0.613, 9.649], [8.597, 4.931, 5.52], [9.015, 7.232, 12.657], [7.446, 2.232, 9.431], [2.701, 1.891, 13.423], [0.085, 3.268, 6.132], [8.095, 4.879, 12.343], [5.326, 5.746, 10.847], [8.351, 9.051, 7.376], [9.152, 0.88, 7.961], [5.559, 10.349, 6.753], [3.691, 1.747, 12.145], [0.207, 5.565, 11.84], [2.138, 6.81, 7.395], [2.137, 9.412, 9.329], [9.731, 9.533, 9.69], [6.298, 1.938, 11.759], [2.959, 5.698, 12.219], [9.245, 4.48, 8.104], [2.243, 1.184, 7.786], [7.773, 6.522, 7.471], [9.087, 5.948, 11.643], [2.788, 8.712, 10.64], [9.147, 3.828, 6.595], [1.614, 5.299, 5.337], [4.88, 2.709, 11.604], [8.038, 7.598, 5.134], [1.598, 0.23, 5.384], [6.657, 4.666, 8.73], [1.607, 3.85, 6.142], [4.051, 5.562, 8.654], [10.165, 6.702, 6.5], [6.602, 9.758, 5.613], [7.248, 1.212, 10.673], [1.216, 6.734, 6.06], [1.731, 0.639, 13.679], [1.78, 7.505, 10.884], [5.024, 9.863, 9.532], [2.69, 1.112, 6.217], [4.589, 5.543, 12.284], [2.676, 9.575, 11.987], [10.16, 0.198, 10.753], [4.384, 8.588, 10.339], [1.399, 9.714, 12.965], [8.066, 5.465, 8.651], [4.723, 3.362, 10.114], [8.777, 0.968, 11.146], [8.619, 6.443, 6.098], [5.19, 9.317, 7.985], [2.451, 5.576, 8.408], [8.099, 9.102, 5.764], [5.54, 3.98, 22.049], [4.071, 7.48, 23.436], [2.775, 2.233, 23.811], [4.662, 3.884, 19.386], [5.217, 9.23, 23.862], [6.734, 6.016, 20.178], [1.922, 2.281, 20.142], [8.07, 3.981, 21.859], [1.781, 7.7, 17.778], [6.657, 5.73, 22.339], [1.406, 2.233, 22.336], [1.457, 9.322, 20.174], [9.36, 9.02, 19.024], [4.546, 1.05, 19.085], [1.408, 9.232, 22.334], [3.413, 6.104, 16.893], [10.468, 2.23, 23.863], [2.73, 0.422, 19.723], [9.446, 5.613, 20.009], [2.776, 9.235, 23.808], [2.774, 5.736, 23.81], [4.07, 0.48, 23.439], [8.791, 3.669, 19.923], [1.887, 3.26, 13.294], [2.642, 4.072, 19.608], [1.106, 2.784, 15.897], [6.417, 4.241, 14.753], [5.463, 5.555, 17.099], [5.941, 2.403, 18.594], [2.821, 7.482, 21.851], [4.002, 6.552, 18.858], [5.215, 5.729, 23.861], [10.314, 3.561, 18.288], [8.025, 5.733, 23.815], [7.046, 2.302, 20.306], [7.288, 4.743, 16.526], [0.29, 3.982, 22.049], [6.893, 9.235, 20.149], [0.292, 7.482, 22.048], [10.469, 9.232, 23.862], [9.321, 7.481, 23.441], [8.071, 6.223, 15.148], [8.048, 6.497, 17.724], [5.601, 9.71, 18.622], [4.58, 10.262, 16.64], [10.111, 7.208, 14.351], [4.069, 3.979, 23.439], [8.071, 0.482, 21.857], [5.429, 6.428, 13.321], [8.027, 2.234, 23.816], [8.072, 7.48, 21.857], [0.561, 9.326, 17.287], [1.746, 5.76, 20.244], [6.658, 2.232, 22.341], [2.012, 0.511, 17.876], [3.917, 9.128, 19.553], [4.049, 7.599, 15.606], [2.82, 0.482, 21.853], [5.542, 0.482, 22.049], [9.323, 0.48, 23.44], [0.292, 0.482, 22.045], [1.406, 5.733, 22.335], [2.5, 7.61, 19.694], [5.217, 2.231, 23.866], [6.658, 9.231, 22.339], [8.462, 0.259, 19.722], [5.544, 7.481, 22.048], [9.32, 3.981, 23.443], [8.026, 9.234, 23.814], [8.404, 7.167, 19.631], [2.818, 3.982, 21.855], [10.468, 5.732, 23.864], [5.169, 8.968, 15.328], [6.306, 8.472, 17.287], [1.71, 4.27, 14.762], [7.049, 5.609, 13.636], [6.882, 8.644, 14.874], [2.424, 4.612, 17.739], [4.824, 3.944, 12.69], [4.585, 9.815, 13.995], [8.776, 3.25, 16.05], [9.64, 8.359, 16.052], [2.912, 0.538, 16.183], [5.518, 5.506, 18.979], [4.786, 3.443, 15.188], [9.895, 0.792, 17.275], [3.588, 1.903, 14.889], [5.683, 2.907, 16.704], [10.16, 2.528, 16.888], [7.832, 7.808, 16.368], [9.578, 1.844, 19.978], [1.066, 8.353, 13.749], [7.474, 3.899, 18.395], [1.652, 9.781, 15.794], [0.638, 5.679, 14.957]]}, "structure_after_r2SCAN": {"cell_angstrom": [10.5, 10.5, 29.0], "elements": "O O O O O O O O O Si O O Si Si O Si Si Si O O O O O O O Si O O O O O Si O O O O O O O O O O Si Si Si O Si O O O Si O O O Si Si O O Si Si Si O Si O Si Si O O Si O Si Si O Hf O O O O O O O Hf Hf O O O Hf Hf O Hf O O O Hf Hf O Hf O O O Hf O O O O O O Hf O O O O Hf O O Hf O Hf Hf O O O O Hf O Hf O O O O O Hf O Hf Hf O Hf Hf O Hf O Hf O O Mo O Ga Ga O O O O O O Ga Ga Ga O O O Mo Ga O O O O O", "tags": "10010001001010111010110111011000110111100011001000000010111011111011000022212112122111212112221111111212121121222111112212211211122222122122212211111111111111111111111", "positions_angstrom": [[0.981, 1.077, 10.116], [7.977, 2.748, 6.761], [0.426, 9.484, 7.344], [7.208, 0.952, 18.455], [2.584, 2.646, 5.634], [4.185, 0.449, 6.095], [9.515, 9.741, 5.157], [1.737, 5.355, 9.816], [2.039, 4.202, 7.66], [7.746, 1.691, 7.957], [0.121, 10.1, 12.138], [6.371, 1.012, 7.5], [2.299, 0.536, 9.251], [0.568, 9.525, 5.717], [3.501, 4.942, 15.456], [5.227, 4.851, 9.524], [1.686, 5.992, 11.281], [9.56, 9.828, 8.131], [6.435, 10.392, 10.17], [1.297, 8.131, 5.22], [8.633, 6.073, 10.087], [3.92, 0.631, 9.65], [8.597, 4.931, 5.52], [9.119, 7.316, 12.668], [7.447, 2.242, 9.427], [2.772, 2.039, 13.545], [0.085, 3.268, 6.132], [8.109, 4.997, 12.443], [5.364, 5.814, 10.824], [8.351, 9.051, 7.376], [9.152, 0.88, 7.961], [5.559, 10.349, 6.753], [3.747, 1.87, 12.26], [0.229, 5.568, 11.841], [2.138, 6.81, 7.395], [2.12, 9.431, 9.39], [9.749, 9.553, 9.699], [6.336, 1.974, 11.778], [3.015, 5.714, 12.198], [9.245, 4.48, 8.104], [2.243, 1.184, 7.786], [7.773, 6.522, 7.471], [9.122, 6.0, 11.674], [2.792, 8.765, 10.709], [9.147, 3.828, 6.595], [1.614, 5.299, 5.337], [4.941, 2.791, 11.67], [8.038, 7.598, 5.134], [1.598, 0.23, 5.384], [6.657, 4.666, 8.73], [1.607, 3.85, 6.142], [4.051, 5.562, 8.654], [10.165, 6.702, 6.5], [6.602, 9.758, 5.613], [7.251, 1.229, 10.675], [1.216, 6.734, 6.06], [1.791, 0.785, 13.728], [1.79, 7.563, 11.008], [5.018, 9.878, 9.534], [2.69, 1.112, 6.217], [4.651, 5.626, 12.273], [2.726, 9.656, 12.047], [10.176, 0.234, 10.75], [4.378, 8.619, 10.366], [1.449, 9.862, 13.018], [8.066, 5.465, 8.651], [4.744, 3.409, 10.17], [8.778, 0.975, 11.146], [8.619, 6.443, 6.098], [5.19, 9.317, 7.985], [2.451, 5.576, 8.408], [8.099, 9.102, 5.764], [5.713, 4.294, 22.222], [4.243, 7.794, 23.61], [2.947, 2.547, 23.985], [4.798, 4.191, 19.557], [5.39, 9.544, 24.035], [6.86, 6.316, 20.336], [2.072, 2.584, 20.316], [8.242, 4.295, 22.032], [1.875, 7.967, 17.952], [6.829, 6.044, 22.513], [1.578, 2.547, 22.51], [1.607, 9.62, 20.366], [9.497, 9.295, 19.171], [4.667, 1.337, 19.246], [1.58, 9.546, 22.507], [3.5, 6.336, 17.045], [10.641, 2.544, 24.036], [2.853, 0.718, 19.88], [9.565, 5.909, 20.141], [2.948, 9.548, 23.982], [2.946, 6.05, 23.984], [4.243, 0.794, 23.612], [8.89, 3.969, 20.06], [1.97, 3.416, 13.426], [2.789, 4.376, 19.797], [1.15, 3.028, 16.018], [6.44, 4.46, 14.895], [5.552, 5.795, 17.237], [6.052, 2.693, 18.77], [2.993, 7.796, 22.025], [4.122, 6.835, 18.986], [5.388, 6.043, 24.035], [10.355, 3.811, 18.396], [8.197, 6.047, 23.989], [7.183, 2.615, 20.472], [7.361, 4.972, 16.634], [0.463, 4.296, 22.223], [7.043, 9.548, 20.313], [0.464, 7.796, 22.222], [10.641, 9.546, 24.035], [9.494, 7.795, 23.615], [8.121, 6.424, 15.227], [8.146, 6.744, 17.848], [5.736, 10.0, 18.782], [4.676, 10.499, 16.81], [10.131, 7.378, 14.414], [4.242, 4.293, 23.613], [8.243, 0.795, 22.03], [5.455, 6.557, 13.302], [8.199, 2.547, 23.99], [8.244, 7.794, 22.031], [0.608, 9.534, 17.399], [1.902, 6.066, 20.422], [6.83, 2.546, 22.515], [2.117, 0.769, 18.04], [4.058, 9.419, 19.719], [4.151, 7.828, 15.758], [2.992, 0.796, 22.026], [5.715, 0.796, 22.223], [9.495, 0.794, 23.614], [0.464, 0.795, 22.219], [1.578, 6.047, 22.509], [2.638, 7.914, 19.852], [5.389, 2.544, 24.04], [6.831, 9.545, 22.512], [8.597, 0.556, 19.872], [5.717, 7.794, 22.222], [9.493, 4.295, 23.616], [8.198, 9.548, 23.988], [8.52, 7.453, 19.766], [2.99, 4.296, 22.028], [10.64, 6.046, 24.037], [5.251, 9.214, 15.496], [6.427, 8.736, 17.458], [1.78, 4.468, 14.86], [7.067, 5.769, 13.71], [6.946, 8.84, 15.018], [2.52, 4.866, 17.926], [4.948, 4.052, 12.721], [4.657, 10.041, 14.156], [8.803, 3.436, 16.189], [9.722, 8.553, 16.161], [2.994, 0.756, 16.36], [5.659, 5.807, 19.114], [4.834, 3.635, 15.36], [9.977, 1.021, 17.446], [3.643, 2.081, 15.026], [5.745, 3.131, 16.87], [10.213, 2.756, 17.014], [7.911, 8.033, 16.497], [9.696, 2.15, 20.148], [1.089, 8.558, 13.882], [7.552, 4.198, 18.536], [1.736, 10.019, 15.944], [0.692, 5.877, 15.001]]}, "run_times": ["melt and quench of 2 cells with the learned potential PET-MAD, 64 runs (167 atoms): 2,276 to 6,122 s each on 4 vCPUs (AMD EPYC, Intel Xeon).", "r²SCAN relaxation, 128 runs (167 atoms): 87 to 890 s each on 16 vCPUs (AMD EPYC, Intel Xeon).", "HSE06 single point, 4 runs (167 atoms): 673 to 1,024 s each on 16 vCPUs (AMD EPYC, Intel Xeon)."]}